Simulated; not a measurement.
{"formula": "ScGe", "space_group": "Cmcm", "property": "pair of antisites", "of": {"defect": "Ge and Sc on each other's sites", "charge": 0}, "method": {"name": "r²SCAN supercell, relaxed in a fixed cell", "program": "dft", "known_error": "It wasn't checked against measurement; in seven tests a larger cell changed it by up to 0.34 eV, and may change it by more where the two atoms aren't neighbours or leave their sites."}, "notes": ["Two nearby atoms of unlike elements, from among Ge and Sc, were exchanged in a supercell of 48 atoms that repeats every 10.1 Å, and all atoms were relaxed in the fixed cell."], "values": {"energy_to_exchange_two_nearby_atoms_eV": 4.69}, "structure": {"cell": {"a": 4.013, "b": 10.085, "c": 3.767}, "sites": [["Sc", "4c", 0, 0.1364, 0.25], ["Ge", "4c", 0, 0.4102, 0.25]], "relaxed_in": "r²SCAN", "starting_structure": "a calculated one from the Materials Project"}, "ground_state": {"method": "r²SCAN", "program": "dft", "energy_above_hull_meV_per_atom": 0, "magnetic_order": "none"}, "notes_on_the_results": {"notes": ["The cheapest pair that stays exchanged is Ge–Sc (2.79 Å), whose exchange takes 4.69 eV.", "The mean distance to the atoms that were nearest to each site goes from 2.74 to 3.02 Å with Sc on Ge's site and from 2.86 to 2.97 Å with Ge on Sc's site. The distances that shorten by 0.4 Å or more, to under 3.6 Å, are 1 Ge–Sc from 3.58 to 2.83 Å, 1 Ge–Sc from 3.77 to 2.93 Å, 1 Ge–Sc from 3.58 to 3.00 Å, 1 Ge–Sc from 4.01 to 3.08 Å, 1 Ge–Sc from 3.77 to 3.17 Å and 1 Ge–Sc from 4.24 to 3.45 Å. Besides, 1 Ge and 1 Sc move by 1.0 to 1.1 Å.", "A learned potential (PET-OMat) gave DFT its first guesses, and found no other low minimum by pushing the atoms around this pair, leaving aside any in which it goes back. Also relaxed: Ge–Sc (2.76 Å), 0.55 eV higher. Ge–Sc (3.04 Å) doesn't count, since in that potential one of the two atoms goes back to its own site."]}, "run_times": {"this_property": ["The learned potential PET-OMat, relaxations of a supercell with an antisite pair (48 atoms, 3 defect positions): 28 s on 16 vCPUs (Intel Xeon).", "r²SCAN relaxation in a fixed cell, 3 runs (48 atoms, 3×3×3 k-mesh): from 4.1 min (5 steps) to 10 min (4 steps) on 16 vCPUs, summing to 22 min.", "r²SCAN single point, 6 runs: from 11 s (4 atoms, 1,920 k-points) to 14 min (48 atoms, 160 k-points) on 16 vCPUs, summing to 43 min.", "r²SCAN single point (4 atoms, 324 k-points): 3 s on 4 vCPUs (AMD EPYC).", "Together these used 18 vCPU-hours.", "Its runs, timed or not, include those on the perfect crystal."]}}